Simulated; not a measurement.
{"formula": "Ti2Ga3", "space_group": "P4/m", "property": "Raman spectrum", "method": {"name": "harmonic modes at Γ, from force constants by perturbation theory in r²SCAN", "program": "The DFT code, with our own scripts for the modes and their symmetries", "known_error": "In our tests on 8 metals, half of 23 measured Raman lines were met within 2.1%, but three were 13 to 15% off."}, "notes": ["The lines' areas aren't calculated.", "The k-points can move a metal's low modes far: in our tests a denser mesh raised one by half in one metal, and made a large imaginary one real in another."], "caution": "Some of these results are doubtful; see the notes after them.", "values": {"lines_allowed_by_symmetry": 10, "strongest_line_cm-1": null, "strongest_line_percent_of_area": null, "strongest_line_efficiency_1e-9_per_cm_per_sr": null, "total_efficiency_1e-9_per_cm_per_sr": null, "lines": [{"frequency_cm-1": 135, "symmetry": "Bg", "kinetic_energy_and_motion": "Ga 92%"}, {"frequency_cm-1": 154, "symmetry": "Ag", "kinetic_energy_and_motion": "Ga 97%"}, {"frequency_cm-1": 165, "symmetry": "Eg", "kinetic_energy_and_motion": "Ga 90%"}, {"frequency_cm-1": 165, "symmetry": "Ag", "kinetic_energy_and_motion": "Ga 77%, Ti 23%"}, {"frequency_cm-1": 188, "symmetry": "Bg", "kinetic_energy_and_motion": "Ga 57%, Ti 43%"}, {"frequency_cm-1": 217, "symmetry": "Bg", "kinetic_energy_and_motion": "Ti 57%, Ga 43%"}, {"frequency_cm-1": 260, "symmetry": "Ag", "kinetic_energy_and_motion": "Ti 97%"}, {"frequency_cm-1": 270, "symmetry": "Ag", "kinetic_energy_and_motion": "Ti 78%, Ga 22%"}, {"frequency_cm-1": 277, "symmetry": "Bg", "kinetic_energy_and_motion": "Ti 93%"}, {"frequency_cm-1": 280, "symmetry": "Eg", "kinetic_energy_and_motion": "Ti 90%"}], "optical_modes_by_where_symmetry_allows_them": {"Raman": "4Ag + 4Bg + 2Eg", "infrared": "3Au + 5Eu", "neither Raman nor infrared": "2Bu"}}, "structure": {"cell": {"a": 6.238, "c": 3.979}, "sites": [["Ti", "4j", 0.1962, 0.3728, 0], ["Ga", "1a", 0, 0, 0], ["Ga", "1d", 0.5, 0.5, 0.5], ["Ga", "4k", 0.1042, 0.6826, 0.5]], "relaxed_in": "r²SCAN", "starting_structure": "a measured one from the Crystallography Open Database"}, "ground_state": {"method": "r²SCAN", "program": "dft", "energy_above_hull_meV_per_atom": 0, "magnetic_order": "none"}, "notes_on_the_results": {"notes": ["In r²SCAN the crystal has no gap, so any laser would be in resonance.", "A separate calculation of its harmonic spectrum, by frozen waves, found no imaginary mode at its own wavevectors.", "The remaining notes are on the crystal's structure and ground state.", "Learned potentials relaxed some other structures of this formula and put them higher, and DFT didn't calculate them, so one may still be lower."]}, "run_times": {"this_property": ["r²SCAN DFPT Γ-point phonons with their ground state (10 atoms, 576 k-points): 9.3 min on 16 vCPUs (AMD EPYC)."]}}